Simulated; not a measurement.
{"series": "Core levels after a step on bare Ru(0001): a precursor of Mo dissociates at its bond to Cl", "what_changes": "the rest of the precursor", "about": "These values are gathered from the members' own records, and the series may have further members that aren't given here. A pair of members is compared in the methods that have both. The methods disagree on it if two put it in opposite orders, each by more than any stated margin, and it's otherwise too close to tell if one is within that margin. Signs are counted likewise. A percentage is null where the mean size is within the margin. Agreement between methods doesn't show that they're right.", "quantities": [{"quantity": "Mo 3d5/2 binding energy from the Fermi level, in eV", "methods_and_checks": ["Plane-wave PAW DFT in VASP 6.6.1, as the difference of total energies with and without a core hole, corrected on a surface for the hole's periodic images. Each functional takes the same structure, which r²SCAN+rVV10 in our DFT code relaxed, mostly from a learned potential's proposal. Each element's binding energies are tied to one measured line, so the functionals' agreement on their size shows little, and it's their changes between members that test them. The runs have a frozen core, and on our test molecules r²SCAN's 2p shifts of Al, Si, P and S were on average 6 to 7% larger than all-electron PySCF's, by up to 0.6 eV, and some metals' were off by as large a share or more. A small shift whose initial- and final-state parts nearly cancel can be off by a larger one. A member with unlike atoms of an element gives the sort that its note names. Unless the quantity names an element, that atom can be of another element from one member to the next, as the one that binds comes first. Outside metals each face has its own zero, its vacuum level, so a change of binding energy between faces includes that of their potentials, and spectra wouldn't show it as it stands. Members can differ in their site and coverage, and their own records have the known errors."], "members": [{"member": "MoCl₅", "note": "3d5/2 of Mo in Cl4Mo, bonded to 4 Cl, and to Ru of the surface; its own record has a doubt; its sort is unchecked against measurements", "r²SCAN": 228.25, "RPBE": 228.12, "PBEsol": 228.1}, {"member": "MoOCl₄", "note": "3d5/2 of Mo in Cl3MoO, bonded to O and 3 Cl, and to 2 Ru of the surface; its own record has a doubt; its sort is unchecked against measurements", "r²SCAN": 228.79, "RPBE": 228.67, "PBEsol": 228.67}, {"member": "MoO₂Cl₂", "note": "3d5/2 of Mo in ClMoO2, bonded to 2 O and Cl, and to Ru of the surface; its sort is unchecked against measurements", "r²SCAN": 229.41, "RPBE": 229.25, "PBEsol": 229.22}], "agreement": {"margin": 0.1, "all methods": {"on_each_member's_sign": {"agree": 3, "disagree": 0}, "on_each_pair's_order": {"agree": 3, "disagree": 0}}, "RPBE against r²SCAN": {"on_each_member's_sign": {"agree": 3, "disagree": 0}, "on_each_pair's_order": {"agree": 3, "disagree": 0}, "mean_difference": -0.137, "mean_absolute_difference_as_percent_of_the_mean_size": 0.1, "mean_absolute_difference_in_changes_between_members_as_percent_of_their_mean_size": 3.4}, "PBEsol against r²SCAN": {"on_each_member's_sign": {"agree": 3, "disagree": 0}, "on_each_pair's_order": {"agree": 3, "disagree": 0}, "mean_difference": -0.153, "mean_absolute_difference_as_percent_of_the_mean_size": 0.1, "mean_absolute_difference_in_changes_between_members_as_percent_of_their_mean_size": 6.0}}}, {"quantity": "Cl 2p3/2 binding energy from the Fermi level, in eV", "methods_and_checks": ["Plane-wave PAW DFT in VASP 6.6.1, as the difference of total energies with and without a core hole, corrected on a surface for the hole's periodic images. Each functional takes the same structure, which r²SCAN+rVV10 in our DFT code relaxed, mostly from a learned potential's proposal. Each element's binding energies are tied to one measured line, so the functionals' agreement on their size shows little, and it's their changes between members that test them. The runs have a frozen core, and on our test molecules r²SCAN's 2p shifts of Al, Si, P and S were on average 6 to 7% larger than all-electron PySCF's, by up to 0.6 eV, and some metals' were off by as large a share or more. A small shift whose initial- and final-state parts nearly cancel can be off by a larger one. A member with unlike atoms of an element gives the sort that its note names. Unless the quantity names an element, that atom can be of another element from one member to the next, as the one that binds comes first. Outside metals each face has its own zero, its vacuum level, so a change of binding energy between faces includes that of their potentials, and spectra wouldn't show it as it stands. Members can differ in their site and coverage, and their own records have the known errors."], "members": [{"member": "MoCl₅", "note": "2p3/2 of Cl, bonded to 3 Ru of the surface; its own record has a doubt; its sort is unchecked against measurements", "r²SCAN": 198.76, "RPBE": 198.83, "PBEsol": 198.9}, {"member": "MoOCl₄", "note": "2p3/2 of Cl, bonded to 3 Ru of the surface; its own record has a doubt; its sort is unchecked against measurements", "r²SCAN": 198.81, "RPBE": 198.88, "PBEsol": 198.95}, {"member": "MoO₂Cl₂", "note": "2p3/2 of Cl, bonded to 3 Ru of the surface; its sort is unchecked against measurements", "r²SCAN": 198.79, "RPBE": 198.86, "PBEsol": 198.92}], "agreement": {"margin": 0.1, "all methods": {"on_each_member's_sign": {"agree": 3, "disagree": 0}, "on_each_pair's_order": {"agree": 0, "disagree": 0, "too_close_to_tell": 3}}, "RPBE against r²SCAN": {"on_each_member's_sign": {"agree": 3, "disagree": 0}, "on_each_pair's_order": {"agree": 0, "disagree": 0, "too_close_to_tell": 3}, "mean_difference": 0.07, "mean_absolute_difference_as_percent_of_the_mean_size": 0.0, "mean_absolute_difference_in_changes_between_members_as_percent_of_their_mean_size": null}, "PBEsol against r²SCAN": {"on_each_member's_sign": {"agree": 3, "disagree": 0}, "on_each_pair's_order": {"agree": 0, "disagree": 0, "too_close_to_tell": 3}, "mean_difference": 0.137, "mean_absolute_difference_as_percent_of_the_mean_size": 0.1, "mean_absolute_difference_in_changes_between_members_as_percent_of_their_mean_size": null}}}, {"quantity": "shift from the substrate's own line, of a surface atom that the species has changed, in eV", "methods_and_checks": ["Plane-wave PAW DFT in VASP 6.6.1, as the difference of total energies with and without a core hole, corrected on a surface for the hole's periodic images. Each functional takes the same structure, which r²SCAN+rVV10 in our DFT code relaxed, mostly from a learned potential's proposal. Each element's binding energies are tied to one measured line, so the functionals' agreement on their size shows little, and it's their changes between members that test them. The runs have a frozen core, and on our test molecules r²SCAN's 2p shifts of Al, Si, P and S were on average 6 to 7% larger than all-electron PySCF's, by up to 0.6 eV, and some metals' were off by as large a share or more. A small shift whose initial- and final-state parts nearly cancel can be off by a larger one. A member with unlike atoms of an element gives the sort that its note names. Unless the quantity names an element, that atom can be of another element from one member to the next, as the one that binds comes first. Outside metals each face has its own zero, its vacuum level, so a change of binding energy between faces includes that of their potentials, and spectra wouldn't show it as it stands. Members can differ in their site and coverage, and their own records have the known errors."], "members": [{"member": "MoCl₅", "note": "3d5/2 of surface Ru bonded to 9 Ru, and to Mo of the species; its own record has a doubt; its sort is unchecked against measurements", "r²SCAN": -0.03, "RPBE": -0.02, "PBEsol": -0.03}, {"member": "MoOCl₄", "note": "3d5/2 of surface Ru bonded to 9 Ru, and to O of the species; its own record has a doubt; its sort is unchecked against measurements", "r²SCAN": -0.07, "RPBE": -0.07, "PBEsol": -0.05}, {"member": "MoO₂Cl₂", "note": "3d5/2 of surface Ru bonded to 9 Ru, and to O of the species; its sort is unchecked against measurements", "r²SCAN": -0.1, "RPBE": -0.09, "PBEsol": -0.07}], "agreement": {"margin": 0.1, "all methods": {"on_each_member's_sign": {"agree": 0, "disagree": 0, "too_close_to_tell": 3}, "on_each_pair's_order": {"agree": 0, "disagree": 0, "too_close_to_tell": 3}}, "RPBE against r²SCAN": {"on_each_member's_sign": {"agree": 0, "disagree": 0, "too_close_to_tell": 3}, "on_each_pair's_order": {"agree": 0, "disagree": 0, "too_close_to_tell": 3}, "mean_difference": 0.00667, "mean_absolute_difference_as_percent_of_the_mean_size": null, "mean_absolute_difference_in_changes_between_members_as_percent_of_their_mean_size": null}, "PBEsol against r²SCAN": {"on_each_member's_sign": {"agree": 0, "disagree": 0, "too_close_to_tell": 3}, "on_each_pair's_order": {"agree": 0, "disagree": 0, "too_close_to_tell": 3}, "mean_difference": 0.0167, "mean_absolute_difference_as_percent_of_the_mean_size": null, "mean_absolute_difference_in_changes_between_members_as_percent_of_their_mean_size": null}}}, {"quantity": "O 1s binding energy from the Fermi level, in eV", "methods_and_checks": ["Plane-wave PAW DFT in VASP 6.6.1, as the difference of total energies with and without a core hole, corrected on a surface for the hole's periodic images. Each functional takes the same structure, which r²SCAN+rVV10 in our DFT code relaxed, mostly from a learned potential's proposal. Each element's binding energies are tied to one measured line, so the functionals' agreement on their size shows little, and it's their changes between members that test them. The runs have a frozen core, and on our test molecules r²SCAN's 2p shifts of Al, Si, P and S were on average 6 to 7% larger than all-electron PySCF's, by up to 0.6 eV, and some metals' were off by as large a share or more. A small shift whose initial- and final-state parts nearly cancel can be off by a larger one. A member with unlike atoms of an element gives the sort that its note names. Unless the quantity names an element, that atom can be of another element from one member to the next, as the one that binds comes first. Outside metals each face has its own zero, its vacuum level, so a change of binding energy between faces includes that of their potentials, and spectra wouldn't show it as it stands. Members can differ in their site and coverage, and their own records have the known errors."], "members": [{"member": "MoOCl₄", "note": "1s of O in Cl3MoO, bonded to Mo, and to Ru of the surface; its own record has a doubt; its sort is unchecked against measurements", "r²SCAN": 529.9, "RPBE": 529.96, "PBEsol": 530.16}, {"member": "MoO₂Cl₂", "note": "1s of O in ClMoO2, bonded to Mo, and to Ru of the surface; its sort is unchecked against measurements", "r²SCAN": 529.96, "RPBE": 530.01, "PBEsol": 530.2}], "agreement": {"margin": 0.1, "all methods": {"on_each_member's_sign": {"agree": 2, "disagree": 0}, "on_each_pair's_order": {"agree": 0, "disagree": 0, "too_close_to_tell": 1}}, "RPBE against r²SCAN": {"on_each_member's_sign": {"agree": 2, "disagree": 0}, "on_each_pair's_order": {"agree": 0, "disagree": 0, "too_close_to_tell": 1}, "mean_difference": 0.055, "mean_absolute_difference_as_percent_of_the_mean_size": 0.0, "mean_absolute_difference_in_changes_between_members_as_percent_of_their_mean_size": null}, "PBEsol against r²SCAN": {"on_each_member's_sign": {"agree": 2, "disagree": 0}, "on_each_pair's_order": {"agree": 0, "disagree": 0, "too_close_to_tell": 1}, "mean_difference": 0.25, "mean_absolute_difference_as_percent_of_the_mean_size": 0.0, "mean_absolute_difference_in_changes_between_members_as_percent_of_their_mean_size": null}}}]}